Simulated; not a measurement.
{"series": "On GaF₃(01-12) at its sixfold site, Al(CH₃)₂L hands one L to one Ga atom, and leaves with one of the surface's halogen atoms", "what_changes": "the ligand L", "about": "These values are gathered from the members' own records, and the series may have further members that aren't given here. A pair of members is compared in the methods that have both. The methods disagree on it if two put it in opposite orders, each by more than any stated margin, and it's otherwise too close to tell if one is within that margin. Signs are counted likewise. A percentage is null where the mean size is within the margin. Agreement between methods doesn't show that they're right.", "quantities": [{"quantity": "the largest rise on the whole way from the reactants to the products, any desorption included, in eV", "methods_and_checks": ["A model of a step in thermal atomic layer etching. Materials and reagents are varied systematically, so this pair needn't be a known or workable etch. A star marks what is bound to the surface. Each gas is the one written molecule, though some would condense or form dimers, as those of Al and Ga do strongly. Plane-wave PAW DFT on slabs in the DFT code, with no zero-point terms. A learned potential proposed the structures, r²SCAN+rVV10 converged them, and any other method is a single point on those. This sort missed our check against the temperatures at which chlorosilanes begin to exchange Cl for F on fluoride powders, which tests only an order. Over 14 cases, the path's highest point over the free reagent in r²SCAN+rVV10 put 16 of 22 like pairs (73%) in the measured order, where the mark was 75% and chance gives 50%. No other reagent or sort of surface was tested. Si(CH₃)₄, which doesn't react, lay above SiCl₄ on 5 of the 5 fluorides that have both values, where the mark was 5 of 6. No single step's measured barrier was found. RPBE has no dispersion term, so can put a state that dispersion binds, as it does a large adsorbed molecule, far too high. The methods' agreement is therefore also counted without it. A search with twice the effort and another seed led DFT to a highest saddle or a product over 0.1 eV lower in 8 of 28 repeated cases (by up to 1.19 eV), and to another sort of outcome in 3. On bare oxides alone, it found a lower one in 4 of 7. "]}, {"quantity": "the saddle's energy from the gas, in eV", "methods_and_checks": ["A model of a step in thermal atomic layer etching. Materials and reagents are varied systematically, so this pair needn't be a known or workable etch. A star marks what is bound to the surface. Each gas is the one written molecule, though some would condense or form dimers, as those of Al and Ga do strongly. Plane-wave PAW DFT on slabs in the DFT code, with no zero-point terms. A learned potential proposed the structures, r²SCAN+rVV10 converged them, and any other method is a single point on those. This sort missed our check against the temperatures at which chlorosilanes begin to exchange Cl for F on fluoride powders, which tests only an order. Over 14 cases, the path's highest point over the free reagent in r²SCAN+rVV10 put 16 of 22 like pairs (73%) in the measured order, where the mark was 75% and chance gives 50%. No other reagent or sort of surface was tested. Si(CH₃)₄, which doesn't react, lay above SiCl₄ on 5 of the 5 fluorides that have both values, where the mark was 5 of 6. No single step's measured barrier was found. RPBE has no dispersion term, so can put a state that dispersion binds, as it does a large adsorbed molecule, far too high. The methods' agreement is therefore also counted without it. A search with twice the effort and another seed led DFT to a highest saddle or a product over 0.1 eV lower in 8 of 28 repeated cases (by up to 1.19 eV), and to another sort of outcome in 3. On bare oxides alone, it found a lower one in 4 of 7. "]}, {"quantity": "the adsorption energy, in eV", "methods_and_checks": ["A model of a step in thermal atomic layer etching. Materials and reagents are varied systematically, so this pair needn't be a known or workable etch. A star marks what is bound to the surface. Each gas is the one written molecule, though some would condense or form dimers, as those of Al and Ga do strongly. Plane-wave PAW DFT on slabs in the DFT code, with no zero-point terms. A learned potential proposed the structures, r²SCAN+rVV10 converged them, and any other method is a single point on those. This sort missed our check against the temperatures at which chlorosilanes begin to exchange Cl for F on fluoride powders, which tests only an order. Over 14 cases, the path's highest point over the free reagent in r²SCAN+rVV10 put 16 of 22 like pairs (73%) in the measured order, where the mark was 75% and chance gives 50%. No other reagent or sort of surface was tested. Si(CH₃)₄, which doesn't react, lay above SiCl₄ on 5 of the 5 fluorides that have both values, where the mark was 5 of 6. No single step's measured barrier was found. RPBE has no dispersion term, so can put a state that dispersion binds, as it does a large adsorbed molecule, far too high. The methods' agreement is therefore also counted without it. A search with twice the effort and another seed led DFT to a highest saddle or a product over 0.1 eV lower in 8 of 28 repeated cases (by up to 1.19 eV), and to another sort of outcome in 3. On bare oxides alone, it found a lower one in 4 of 7. "], "members": [{"member": "CH₃", "note": "F* + Al(CH₃)₃ → CH₃* + AlF(CH₃)₂. The gas is bound as an adduct, by its Al to the surface's F. A ligand has all but passed to the surface. Its own record lists a doubt.", "r²SCAN+rVV10": -2.53, "HSE06-D3(BJ)": -2.37, "rev-vdW-DF2": -2.24, "RPBE": -1.18, "ωB97M-V": -2.47}, {"member": "Cl", "note": "F* + AlCl(CH₃)₂ → Cl* + AlF(CH₃)₂. The gas is bound as an adduct, by its Al to the surface's F. Its own record lists a doubt.", "r²SCAN+rVV10": -2.52, "HSE06-D3(BJ)": -2.4, "rev-vdW-DF2": -2.2, "RPBE": -1.25, "ωB97M-V": -2.47}], "agreement": {"margin": 0.03, "all methods but RPBE": {"on_each_member's_sign": {"agree": 2, "disagree": 0}, "on_each_pair's_order": {"agree": 0, "disagree": 0, "too_close_to_tell": 1}}, "all methods": {"on_each_member's_sign": {"agree": 2, "disagree": 0}, "on_each_pair's_order": {"agree": 0, "disagree": 1}}, "HSE06-D3(BJ) against r²SCAN+rVV10": {"on_each_member's_sign": {"agree": 2, "disagree": 0}, "on_each_pair's_order": {"agree": 0, "disagree": 0, "too_close_to_tell": 1}, "mean_difference": 0.14, "mean_absolute_difference_as_percent_of_the_mean_size": 5.5, "mean_absolute_difference_in_changes_between_members_as_percent_of_their_mean_size": null}, "rev-vdW-DF2 against r²SCAN+rVV10": {"on_each_member's_sign": {"agree": 2, "disagree": 0}, "on_each_pair's_order": {"agree": 0, "disagree": 0, "too_close_to_tell": 1}, "mean_difference": 0.305, "mean_absolute_difference_as_percent_of_the_mean_size": 12.1, "mean_absolute_difference_in_changes_between_members_as_percent_of_their_mean_size": null}, "ωB97M-V against r²SCAN+rVV10": {"on_each_member's_sign": {"agree": 2, "disagree": 0}, "on_each_pair's_order": {"agree": 0, "disagree": 0, "too_close_to_tell": 1}, "mean_difference": 0.055, "mean_absolute_difference_as_percent_of_the_mean_size": 2.2, "mean_absolute_difference_in_changes_between_members_as_percent_of_their_mean_size": null}, "RPBE against r²SCAN+rVV10": {"on_each_member's_sign": {"agree": 2, "disagree": 0}, "on_each_pair's_order": {"agree": 0, "disagree": 0, "too_close_to_tell": 1}, "mean_difference": 1.31, "mean_absolute_difference_as_percent_of_the_mean_size": 51.9, "mean_absolute_difference_in_changes_between_members_as_percent_of_their_mean_size": null}}}, {"quantity": "the reaction energy, in eV", "methods_and_checks": ["A model of a step in thermal atomic layer etching. Materials and reagents are varied systematically, so this pair needn't be a known or workable etch. A star marks what is bound to the surface. Each gas is the one written molecule, though some would condense or form dimers, as those of Al and Ga do strongly. Plane-wave PAW DFT on slabs in the DFT code, with no zero-point terms. A learned potential proposed the structures, r²SCAN+rVV10 converged them, and any other method is a single point on those. This sort missed our check against the temperatures at which chlorosilanes begin to exchange Cl for F on fluoride powders, which tests only an order. Over 14 cases, the path's highest point over the free reagent in r²SCAN+rVV10 put 16 of 22 like pairs (73%) in the measured order, where the mark was 75% and chance gives 50%. No other reagent or sort of surface was tested. Si(CH₃)₄, which doesn't react, lay above SiCl₄ on 5 of the 5 fluorides that have both values, where the mark was 5 of 6. No single step's measured barrier was found. RPBE has no dispersion term, so can put a state that dispersion binds, as it does a large adsorbed molecule, far too high. The methods' agreement is therefore also counted without it. A search with twice the effort and another seed led DFT to a highest saddle or a product over 0.1 eV lower in 8 of 28 repeated cases (by up to 1.19 eV), and to another sort of outcome in 3. On bare oxides alone, it found a lower one in 4 of 7. "], "members": [{"member": "CH₃", "note": "F* + Al(CH₃)₃ → CH₃* + AlF(CH₃)₂. Its own record lists a doubt.", "r²SCAN+rVV10": -1.29, "HSE06-D3(BJ)": -1.3, "rev-vdW-DF2": -1.43, "RPBE": -1.26, "ωB97M-V": -1.34}, {"member": "Cl", "note": "F* + AlCl(CH₃)₂ → Cl* + AlF(CH₃)₂. Its own record lists a doubt.", "r²SCAN+rVV10": -0.43, "HSE06-D3(BJ)": -0.46, "rev-vdW-DF2": -0.48, "RPBE": -0.34, "ωB97M-V": -0.48}], "agreement": {"margin": 0.03, "all methods but RPBE": {"on_each_member's_sign": {"agree": 2, "disagree": 0}, "on_each_pair's_order": {"agree": 1, "disagree": 0}}, "all methods": {"on_each_member's_sign": {"agree": 2, "disagree": 0}, "on_each_pair's_order": {"agree": 1, "disagree": 0}}, "HSE06-D3(BJ) against r²SCAN+rVV10": {"on_each_member's_sign": {"agree": 2, "disagree": 0}, "on_each_pair's_order": {"agree": 1, "disagree": 0}, "mean_difference": -0.02, "mean_absolute_difference_as_percent_of_the_mean_size": 2.3, "mean_absolute_difference_in_changes_between_members_as_percent_of_their_mean_size": 2.3}, "rev-vdW-DF2 against r²SCAN+rVV10": {"on_each_member's_sign": {"agree": 2, "disagree": 0}, "on_each_pair's_order": {"agree": 1, "disagree": 0}, "mean_difference": -0.095, "mean_absolute_difference_as_percent_of_the_mean_size": 11.0, "mean_absolute_difference_in_changes_between_members_as_percent_of_their_mean_size": 10.5}, "ωB97M-V against r²SCAN+rVV10": {"on_each_member's_sign": {"agree": 2, "disagree": 0}, "on_each_pair's_order": {"agree": 1, "disagree": 0}, "mean_difference": -0.05, "mean_absolute_difference_as_percent_of_the_mean_size": 5.8, "mean_absolute_difference_in_changes_between_members_as_percent_of_their_mean_size": 0.0}, "RPBE against r²SCAN+rVV10": {"on_each_member's_sign": {"agree": 2, "disagree": 0}, "on_each_pair's_order": {"agree": 1, "disagree": 0}, "mean_difference": 0.06, "mean_absolute_difference_as_percent_of_the_mean_size": 7.0, "mean_absolute_difference_in_changes_between_members_as_percent_of_their_mean_size": 7.0}}}]}